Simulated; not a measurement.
{"formula": "GdPtSb", "space_group": "F-43m", "property": "effective masses", "method": {"name": "r²SCAN without spin–orbit coupling or phonons, as the bare bands' conductivity masses, averaged over each edge's carriers at 300 K", "program": "The DFT code and BoltzTraP2 26.3.1", "known_error": "We have no test on magnets, whose masses depend strongly on the functional."}, "notes": ["The distance to the next band is the least at one k-point, among the states within 0.1 eV of the edge.", "The masses are averaged over magnetic domains.", "Spin–orbit coupling splits a degenerate valence top, and in our tests on nine cubic crystals made the holes' density-of-states mass 1.8 times lighter.", "The moments are held in their order, which a real crystal may have lost at 300 K. Another order, even of nearly the same energy, can halve or double a heavy mass.", "The remaining notes are on the crystal's structure and ground state.", "The ground state's two gaps alone don't show whether spin–orbit coupling has inverted the bands.", "With spin–orbit coupling a gap in r²SCAN is usually too narrow, unless the bands are inverted, so it needn't be nearer the real one than the gap without.", "r²SCAN can choose the wrong magnetic order, or give one to a crystal that really has none."], "caution": "Some of these results are doubtful; see the notes after them.", "structure": {"cell": {"a": 6.629}, "sites": [["Gd", "4a", 0, 0, 0], ["Pt", "4c", 0.25, 0.25, 0.25], ["Sb", "4b", 0.5, 0.5, 0.5]], "relaxed_in": "r²SCAN", "starting_structure": "a calculated one from the Materials Project"}, "values": {"electron_mass_mₑ": 0.061, "electron_density_of_states_mass_mₑ": 0.051, "effective_density_of_conduction_states_at_300_K_per_cm3": 2.9e+17, "distance_to_the_next_conduction_band_of_its_spin_eV": 0.6, "hole_mass_mₑ": 0.26, "hole_density_of_states_mass_mₑ": 0.7, "effective_density_of_valence_states_at_300_K_per_cm3": 1.5e+19, "distance_to_the_next_valence_band_of_its_spin_eV": 0.0}, "ground_state": {"method": "r²SCAN", "program": "dft", "energy_above_hull_meV_per_atom": 0, "magnetic_order": "antiferromagnetic"}, "notes_on_the_results": {"notes": ["Spin–orbit coupling, which is left out, takes much of r²SCAN's gap, so the real masses may be far from these, and even several times lighter.", "Two bands of one spin meet at the valence top.", "The gap of these bands, 0.38 eV, is well under HSE06's, 0.78, so a light band's mass is probably too light.", "The magnetic cell is twice as large as the crystal's primitive cell. That folds the bands, so the next band can be the same one, brought from another wavevector.", "The remaining notes are on the crystal's structure and ground state.", "Learned potentials relaxed some other structures of this formula and put them higher, and DFT didn't calculate them, so one may still be lower.", "Without spin–orbit coupling, a narrow gap in r²SCAN of a compound of Sb, Te, Hg or Tl can be too wide as well as too narrow."]}, "run_times": {"this_property": ["r²SCAN single point with band energies (6 atoms, 256 k-points, bands at 48 k-points, spin-polarised): 20 s on 4 vCPUs (AMD EPYC).", "r²SCAN single point with band energies, 5 runs (6 atoms, 256 k-points, spin-polarised): from 13 s (bands at 253 k-points) to 20 s (bands at 320 k-points) on 16 vCPUs (AMD EPYC), summing to 87 s.", "BoltzTraP2, band interpolation and Boltzmann transport (6 atoms, 8 bands, 658 irreducible k-points): 26 s on 4 vCPUs (AMD EPYC).", "Together these used 26 vCPU-minutes."]}}